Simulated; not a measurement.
{"formula": "CuS2O7", "space_group": "P-1", "property": "infrared spectrum", "method": {"name": "r²SCAN, from the harmonic vibrations at Γ and the Born charges, with those charges from Berry phases, and with the electronic permittivity in HSE06", "program": "dft", "known_error": "In our tests of r²SCAN on 200 measured infrared and Raman lines of 41 crystals, half of the frequencies were within 1.6% and nine in ten within 7%, soft ones worst, but no intensity was compared with a measurement; none of those tests was on a magnet."}, "notes": ["In our tests HSE06's electronic permittivity was 5% below the measured one in MnO, and 7 to 25% below PBEsol+U's in four oxides.", "By symmetry, the optical modes are 27Ag, seen in Raman spectra alone; and 30Au, seen in infrared spectra alone.", "Only a few kinds of bond are examined in naming a mode's motion, so it may also stretch others.", "The lines are at their harmonic, transverse frequencies. Stability away from Γ wasn't calculated. Intensities are areas, averaged over directions and for a mole of the formula as it's written. A relative one has the largest as 100, and is null where symmetry forbids the line. Only the main shares of the kinetic energy are given.", "The remaining notes are on the crystal's structure and ground state.", "r²SCAN can choose the wrong magnetic order, or give one to a crystal that really has none."], "caution": "The crystal's structure or ground state is in some doubt; see the notes after the results.", "structure": {"cell": {"a": 5.047, "b": 6.774, "c": 8.173, "alpha": 88.65, "beta": 89.54, "gamma": 78.04}, "sites": [["Cu", "1a", 0, 0, 0], ["Cu", "1h", 0.5, 0.5, 0.5], ["S", "2i", 0.0448, 0.6339, 0.7415], ["S", "2i", 0.3718, 0.2474, 0.8136], ["O", "2i", 0.0791, 0.2028, 0.1536], ["O", "2i", 0.1444, 0.4676, 0.332], ["O", "2i", 0.1634, 0.1262, 0.8197], ["O", "2i", 0.2229, 0.4736, 0.8715], ["O", "2i", 0.2465, 0.6919, 0.6304], ["O", "2i", 0.4164, 0.8056, 0.0686], ["O", "2i", 0.4533, 0.2697, 0.6438]], "relaxed_in": "r²SCAN", "starting_structure": "a guess, made by putting other elements into another crystal's structure, and relaxing or resizing it with learned potentials"}, "values": {"infrared_active_lines": 30, "strongest_line_cm-1": 1169, "its_intensity_km_per_mol": 1469, "total_intensity_km_per_mol": 6480, "highest_polar_longitudinal_frequency_cm-1": 1381, "lines": [{"frequency_cm-1": 65, "symmetry": "Ag", "relative_intensity": null, "raman_active": true, "kinetic_energy": "O 70%, S 30%", "motion": "shifts S₂O₇ groups"}, {"frequency_cm-1": 78, "symmetry": "Au", "relative_intensity": 0, "raman_active": false, "kinetic_energy": "O 52%, Cu 39%"}, {"frequency_cm-1": 86, "symmetry": "Ag", "relative_intensity": null, "raman_active": true, "kinetic_energy": "O 74%, S 26%", "motion": "shifts S₂O₇ groups"}, {"frequency_cm-1": 99, "symmetry": "Au", "relative_intensity": 1, "raman_active": false, "kinetic_energy": "O 66%, Cu 27%"}, {"frequency_cm-1": 106, "symmetry": "Ag", "relative_intensity": null, "raman_active": true, "kinetic_energy": "O 78%, S 22%", "motion": "turns S₂O₇ groups"}, {"frequency_cm-1": 116, "symmetry": "Au", "relative_intensity": 1, "raman_active": false, "kinetic_energy": "O 68%, Cu 20%", "motion": "turns S₂O₇ groups"}, {"frequency_cm-1": 121, "symmetry": "Ag", "relative_intensity": null, "raman_active": true, "kinetic_energy": "O 91%", "motion": "bends S₂O₇ groups"}, {"frequency_cm-1": 131, "symmetry": "Ag", "relative_intensity": null, "raman_active": true, "kinetic_energy": "O 83%, S 17%"}, {"frequency_cm-1": 133, "symmetry": "Au", "relative_intensity": 1, "raman_active": false, "kinetic_energy": "Cu 50%, O 40%"}, {"frequency_cm-1": 141, "symmetry": "Au", "relative_intensity": 6, "raman_active": false, "kinetic_energy": "Cu 53%, O 39%"}, {"frequency_cm-1": 145, "symmetry": "Au", "relative_intensity": 0, "raman_active": false, "kinetic_energy": "O 49%, Cu 49%"}, {"frequency_cm-1": 165, "symmetry": "Ag", "relative_intensity": null, "raman_active": true, "kinetic_energy": "O 80%, S 20%"}, {"frequency_cm-1": 173, "symmetry": "Au", "relative_intensity": 2, "raman_active": false, "kinetic_energy": "O 75%, Cu 21%", "motion": "bends S₂O₇ groups"}, {"frequency_cm-1": 179, "symmetry": "Ag", "relative_intensity": null, "raman_active": true, "kinetic_energy": "O 79%, S 21%", "motion": "bends S₂O₇ groups"}, {"frequency_cm-1": 206, "symmetry": "Au", "relative_intensity": 1, "raman_active": false, "kinetic_energy": "O 62%, Cu 26%", "motion": "bends S₂O₇ groups"}, {"frequency_cm-1": 230, "symmetry": "Au", "relative_intensity": 1, "raman_active": false, "kinetic_energy": "Cu 80%, O 18%"}, {"frequency_cm-1": 232, "symmetry": "Ag", "relative_intensity": null, "raman_active": true, "kinetic_energy": "O 91%", "motion": "turns S₂O₇ groups"}, {"frequency_cm-1": 261, "symmetry": "Au", "relative_intensity": 8, "raman_active": false, "kinetic_energy": "Cu 56%, O 38%"}, {"frequency_cm-1": 291, "symmetry": "Au", "relative_intensity": 5, "raman_active": false, "kinetic_energy": "O 72%, Cu 23%", "motion": "bends S₂O₇ groups"}, {"frequency_cm-1": 296, "symmetry": "Ag", "relative_intensity": null, "raman_active": true, "kinetic_energy": "O 93%", "motion": "bends S₂O₇ groups"}, {"frequency_cm-1": 327, "symmetry": "Ag", "relative_intensity": null, "raman_active": true, "kinetic_energy": "O 90%", "motion": "bends S₂O₇ groups"}, {"frequency_cm-1": 333, "symmetry": "Au", "relative_intensity": 3, "raman_active": false, "kinetic_energy": "O 65%, Cu 21%", "motion": "bends S₂O₇ groups"}, {"frequency_cm-1": 340, "symmetry": "Ag", "relative_intensity": null, "raman_active": true, "kinetic_energy": "O 88%", "motion": "bends S₂O₇ groups"}, {"frequency_cm-1": 343, "symmetry": "Au", "relative_intensity": 3, "raman_active": false, "kinetic_energy": "O 85%", "motion": "bends S₂O₇ groups"}, {"frequency_cm-1": 348, "symmetry": "Ag", "relative_intensity": null, "raman_active": true, "kinetic_energy": "O 79%, S 21%", "motion": "bends S₂O₇ groups"}, {"frequency_cm-1": 351, "symmetry": "Au", "relative_intensity": 4, "raman_active": false, "kinetic_energy": "O 74%", "motion": "bends S₂O₇ groups"}, {"frequency_cm-1": 368, "symmetry": "Au", "relative_intensity": 4, "raman_active": false, "kinetic_energy": "O 72%, Cu 19%", "motion": "bends S₂O₇ groups"}, {"frequency_cm-1": 459, "symmetry": "Au", "relative_intensity": 1, "raman_active": false, "kinetic_energy": "O 90%", "motion": "bends S₂O₇ groups"}, {"frequency_cm-1": 460, "symmetry": "Ag", "relative_intensity": null, "raman_active": true, "kinetic_energy": "O 94%", "motion": "bends S₂O₇ groups"}, {"frequency_cm-1": 497, "symmetry": "Au", "relative_intensity": 16, "raman_active": false, "kinetic_energy": "O 76%, S 24%", "motion": "bends S₂O₇ groups"}, {"frequency_cm-1": 500, "symmetry": "Ag", "relative_intensity": null, "raman_active": true, "kinetic_energy": "O 81%, S 19%", "motion": "bends S₂O₇ groups"}, {"frequency_cm-1": 539, "symmetry": "Ag", "relative_intensity": null, "raman_active": true, "kinetic_energy": "O 71%, S 29%", "motion": "bends S₂O₇ groups"}, {"frequency_cm-1": 544, "symmetry": "Ag", "relative_intensity": null, "raman_active": true, "kinetic_energy": "O 70%, S 30%", "motion": "bends S₂O₇ groups"}, {"frequency_cm-1": 551, "symmetry": "Au", "relative_intensity": 8, "raman_active": false, "kinetic_energy": "O 72%, S 26%", "motion": "bends S₂O₇ groups"}, {"frequency_cm-1": 556, "symmetry": "Au", "relative_intensity": 17, "raman_active": false, "kinetic_energy": "O 69%, S 28%", "motion": "bends S₂O₇ groups"}, {"frequency_cm-1": 572, "symmetry": "Ag", "relative_intensity": null, "raman_active": true, "kinetic_energy": "O 81%, S 19%", "motion": "bends S₂O₇ groups"}, {"frequency_cm-1": 586, "symmetry": "Au", "relative_intensity": 3, "raman_active": false, "kinetic_energy": "O 78%, S 18%", "motion": "bends S₂O₇ groups"}, {"frequency_cm-1": 586, "symmetry": "Ag", "relative_intensity": null, "raman_active": true, "kinetic_energy": "O 78%, S 22%", "motion": "bends S₂O₇ groups"}, {"frequency_cm-1": 599, "symmetry": "Au", "relative_intensity": 7, "raman_active": false, "kinetic_energy": "O 74%, S 22%", "motion": "bends S₂O₇ groups"}, {"frequency_cm-1": 653, "symmetry": "Ag", "relative_intensity": null, "raman_active": true, "kinetic_energy": "O 75%, S 25%", "motion": "bends S₂O₇ groups"}, {"frequency_cm-1": 657, "symmetry": "Au", "relative_intensity": 2, "raman_active": false, "kinetic_energy": "O 73%, S 26%", "motion": "bends S₂O₇ groups"}, {"frequency_cm-1": 713, "symmetry": "Ag", "relative_intensity": null, "raman_active": true, "kinetic_energy": "O 91%", "motion": "stretches S–O antisymmetrically"}, {"frequency_cm-1": 723, "symmetry": "Au", "relative_intensity": 34, "raman_active": false, "kinetic_energy": "O 80%, S 20%", "motion": "stretches S–O antisymmetrically"}, {"frequency_cm-1": 748, "symmetry": "Au", "relative_intensity": 18, "raman_active": false, "kinetic_energy": "O 67%, S 32%", "motion": "stretches S–O"}, {"frequency_cm-1": 764, "symmetry": "Ag", "relative_intensity": null, "raman_active": true, "kinetic_energy": "O 60%, S 40%", "motion": "stretches S–O symmetrically"}, {"frequency_cm-1": 1031, "symmetry": "Ag", "relative_intensity": null, "raman_active": true, "kinetic_energy": "O 95%", "motion": "stretches S–O symmetrically"}, {"frequency_cm-1": 1043, "symmetry": "Au", "relative_intensity": 12, "raman_active": false, "kinetic_energy": "O 95%", "motion": "stretches S–O symmetrically"}, {"frequency_cm-1": 1086, "symmetry": "Au", "relative_intensity": 18, "raman_active": false, "kinetic_energy": "O 83%, S 17%", "motion": "stretches S–O"}, {"frequency_cm-1": 1111, "symmetry": "Ag", "relative_intensity": null, "raman_active": true, "kinetic_energy": "O 81%, S 19%", "motion": "stretches S–O symmetrically"}, {"frequency_cm-1": 1149, "symmetry": "Ag", "relative_intensity": null, "raman_active": true, "kinetic_energy": "O 58%, S 42%", "motion": "stretches S–O antisymmetrically"}, {"frequency_cm-1": 1169, "symmetry": "Au", "relative_intensity": 100, "raman_active": false, "kinetic_energy": "O 56%, S 44%", "motion": "stretches S–O antisymmetrically"}, {"frequency_cm-1": 1198, "symmetry": "Au", "relative_intensity": 68, "raman_active": false, "kinetic_energy": "O 60%, S 40%", "motion": "stretches S–O antisymmetrically"}, {"frequency_cm-1": 1232, "symmetry": "Ag", "relative_intensity": null, "raman_active": true, "kinetic_energy": "O 59%, S 41%", "motion": "stretches S–O antisymmetrically"}, {"frequency_cm-1": 1302, "symmetry": "Ag", "relative_intensity": null, "raman_active": true, "kinetic_energy": "O 57%, S 43%", "motion": "stretches S–O antisymmetrically"}, {"frequency_cm-1": 1304, "symmetry": "Au", "relative_intensity": 42, "raman_active": false, "kinetic_energy": "O 56%, S 44%", "motion": "stretches S–O antisymmetrically"}, {"frequency_cm-1": 1311, "symmetry": "Au", "relative_intensity": 52, "raman_active": false, "kinetic_energy": "O 57%, S 43%", "motion": "stretches S–O antisymmetrically"}, {"frequency_cm-1": 1350, "symmetry": "Ag", "relative_intensity": null, "raman_active": true, "kinetic_energy": "O 55%, S 45%", "motion": "stretches S–O antisymmetrically"}]}, "ground_state": {"method": "r²SCAN", "program": "dft", "energy_above_hull_meV_per_atom": 0, "magnetic_order": "antiferromagnetic"}, "notes_on_the_results": {"notes": ["The Born charges, as means over directions and each element's atoms, are 2.40 for Cu, 3.73 for S and −1.41 for O. A line's dipole needn't follow from the mean Born charges, since their principal values run from 1.54 to 3.21 for Cu, from 2.98 to 4.67 for S and from −2.90 to −0.69 for O.", "The remaining notes are on the crystal's structure and ground state.", "Without a U, the gap in r²SCAN of a compound with moments on an open d shell can be several times too narrow."]}, "run_times": {"this_property": ["r²SCAN finite-difference Γ-point phonons with their ground state (40 atoms, 54 k-points, spin-polarised): 75 min on 16 vCPUs (Intel Xeon).", "r²SCAN single point with Berry-phase polarisation, 61 runs (40 atoms, 128 k-points, spin-polarised): 55 s to 4.5 min each on 16 vCPUs, summing to 2.3 h.", "HSE06 single point (40 atoms, 16 k-points, spin-polarised): 52 s on 16 vCPUs (AMD EPYC).", "HSE06 DFPT permittivity and Born charges with their ground state (40 atoms, 16 k-points, further k-points of its own for the field's response, spin-polarised): 17 min on 32 vCPUs (Intel Xeon).", "Together these used 66 vCPU-hours."]}}